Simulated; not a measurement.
{"formula": "C6H3FeN2O5", "space_group": "C2/c", "property": "magnetic ordering temperature, exchange couplings and magnons", "method": {"name": "r²SCAN+rVV10 fit to collinear orders' energies, with a classical Monte Carlo", "program": "The DFT code and UppASD 6.0.2", "known_error": "On insulators in our tests, it came within a quarter of the measured ordering temperature for 8 of 17, and was mostly too high."}, "notes": ["The couplings are from the energies of collinear orders, with the relaxed crystal held. 13 runs were made, in cells of up to 136 atoms. The k-meshes have 18 to 32 points.", "The magnons are from linear spin-wave theory without anisotropy.", "The Curie–Weiss temperature is much rougher than an ordering temperature, and can have the wrong sign where couplings compete.", "A coupling's neighbours are the number of such pairs that an atom of its first site has, on average.", "With the same couplings, quantum spins S would have mean-field and Curie–Weiss temperatures (S + 1)/S times as large as these classical ones.", "For Cr, Mn, Fe and Ni, r²SCAN's couplings are about 1.2 to 2.2 times too strong (judging by Alaei et al., arXiv:2504.15764). Classical spins order too low, which partly hides that in the temperature.", "An element's sites are numbered as they come in the structure.", "The remaining notes are on the crystal's structure and ground state.", "Without a U, the gap in r²SCAN+rVV10 of a compound with moments on an open d shell can be several times too narrow.", "r²SCAN+rVV10 can choose the wrong magnetic order, or give one to a crystal that really has none."], "caution": "Some of these results are doubtful; see the notes after them.", "structure": {"cell": {"a": 7.868, "b": 9.233, "c": 18.781, "beta": 91.4}, "sites": [["Fe", "4c", 0.25, 0.25, 0], ["Fe", "4e", 0, 0.0241, 0.25], ["C", "8f", 0.0163, 0.2464, 0.8769], ["C", "8f", 0.0266, 0.4786, 0.8966], ["C", "8f", 0.0543, 0.0935, 0.8964], ["C", "8f", 0.0622, 0.3743, 0.4282], ["C", "8f", 0.0933, 0.3112, 0.6726], ["C", "8f", 0.2085, 0.252, 0.7275], ["O", "8f", 0.0185, 0.0092, 0.3537], ["O", "8f", 0.0833, 0.2926, 0.0685], ["O", "8f", 0.1228, 0.0728, 0.9562], ["O", "8f", 0.1803, 0.1684, 0.2436], ["O", "8f", 0.1942, 0.1211, 0.7464], ["N", "8f", 0.0889, 0.3517, 0.9187], ["N", "8f", 0.0836, 0.4571, 0.6584], ["H", "8f", 0.1271, 0.3931, 0.48], ["H", "8f", 0.1563, 0.3198, 0.3948], ["H", "8f", 0.1515, 0.5358, 0.685]], "relaxed_in": "r²SCAN+rVV10", "starting_structure": "a measured one from the Crystallography Open Database"}, "values": {"neel_temperature_K": 51, "mean_field_temperature_K": 88, "curie_weiss_temperature_K": -97, "model_keeps_the_order": true, "magnon_bandwidth_meV": 11, "fastest_magnon_speed_km_per_s": 3.8, "slowest_magnon_speed_km_per_s": 2.0, "mean_spins_with_what_they_induce_μB": {"Fe1": 5.0, "Fe2": 5.0}, "chief_couplings": [{"pair": "Fe1–Fe2", "distance_Å": 5.54, "neighbours": 2, "spins": "parallel", "J_meV": -0.28}, {"pair": "Fe1–Fe2", "distance_Å": 5.64, "neighbours": 2, "spins": "opposed", "J_meV": -6.95}, {"pair": "Fe1–Fe2", "distance_Å": 7.74, "neighbours": 2, "spins": "parallel", "J_meV": -0.91}, {"pair": "Fe1–Fe1", "distance_Å": 6.07, "neighbours": 2, "spins": "opposed", "J_meV": -0.5}, {"pair": "Fe2–Fe2", "distance_Å": 6.07, "neighbours": 4, "spins": "opposed", "J_meV": -4.16}]}, "ground_state": {"method": "r²SCAN+rVV10", "program": "dft", "energy_above_hull_meV_per_atom": 195, "magnetic_order": "antiferromagnetic"}, "notes_on_the_results": {"notes": ["They are fitted to E = −Σ J e·e over pairs of unit vectors, so a positive J favours parallel spins. There are 7 couplings, out to 7.9 Å, which take in those of longer bonds. Of the couplings, 2 are too small to tell from none, and taken as none. The fit has no separate term for one bond within that reach, at 7.87 Å, so its coupling is either missing or taken in by others. The fit misses the energies by 0.10 meV per spin, where those energies span 23 meV per spin.", "All of one atom's couplings add up to: Fe1 +12.5, Fe2 +28.1 meV. In such a sum each counts as positive where it favours this order. In the model, parallel spins lie 23 meV per spin above this order, with the structure held.", "In the model this order is stable against every small turn, so no spiral, canting or other order lies lower.", "The remaining notes are on the crystal's structure and ground state.", "Its volume ends 7% smaller and its cell's a ends 7% shorter than in the measured structure from which it began.", "An atom of Fe has a shortest bond of 1.90 Å, against 2.07 in the starting structure."]}, "run_times": {"this_property": ["r²SCAN+rVV10 single point, 13 runs (spin-polarised): from 26 s (68 atoms, 32 k-points) to 78 s (136 atoms, 24 k-points) on 16 vCPUs (AMD EPYC), summing to 12 min.", "UppASD, classical Heisenberg Monte Carlo temperature scan with the model's ground state and spin waves (8 spins and 36 couplings per cell, supercells of some thousands of spins): 13 s on 16 vCPUs (Intel Xeon).", "Together these used 3.3 vCPU-hours."]}}